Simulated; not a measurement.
{"material": "monolayer BiOI on Ni(111)", "family": "contacts to monolayer semiconductors", "design": {"channel": "BiOI", "contact": "Ni", "face": null}, "system": "monolayer BiOI on Ni(111)", "channel": "BiOI", "contact": "Ni", "contact_structure": "fcc", "contact_face": "(111)", "method": "One unstrained sheet on a slab of the contact, relaxed in r²SCAN+rVV10 by our DFT code, with 0.1 eV of Gaussian smearing, from a structure that the learned potential PET-MAD had chosen and relaxed. The Fermi level and the electrostatic potential are from r²SCAN+rVV10 single points in our DFT code. The work of separation is from r²SCAN+rVV10 single points on the whole and its two parts, in our DFT code. The free sheet's HSE06 band edges, from our DFT code, with spin–orbit shifts from HSE06 runs with and without the coupling in our DFT code, are placed by the electrostatic potential at the sheet's innermost atoms. The values are the cells' weighted mean. The check against measurements used spin–orbit shifts from r²SCAN+rVV10 in VASP, and wasn't repeated with the shifts that are used here.", "check_against_measurements": {"summary": "Against published spectra of 18 monolayers on clean conductors (such as those of Bruix et al.), hole barriers were 0.20 eV off (root mean square, and 0.64 at worst), and the change from one channel to another 0.13 eV off, while three monolayer transistors' electron barriers (Xing et al. and Liu et al.) were 0.16 to 0.63 eV under the calculated ones. The change from one contact to another is much less sure: in those spectra it was 0.23 eV off, no better than predicting no change (0.20), and in devices, mostly of thicker flakes that were calculated as one sheet, it was 0.34 eV off against 0.42, a gain that rests on one laboratory's series, with only 5 of 14 large calculated changes measured at half their size or more. One more measured contact gave no result, as its relaxation didn't settle. A later comparison, with one spectrum each of MoSSe, WSSe, PtTe₂, phosphorene, arsenene and PbI₂ (such as that of Sakano et al.), was worse: their hole barriers were 0.38 eV off (0.73 for phosphorene), and a change of channel 0.41 eV, against 0.73 for predicting none. Beyond those, only the dichalcogenides of Mo and W, PtSe₂, InSe and GaSe were compared. The other properties, the metallic compounds and most of the other contacts weren't.", "properties": {"electron barrier": {"bar": "missed, with an error of 0.23 eV in a change of contact in spectra, against 0.20 for predicting no change, though it met the bar in devices and, over all the spectra, for a change of channel", "least_change_taken_as_resolved": "0.45 eV"}, "hole barrier": {"bar": "missed, with an error of 0.23 eV in a change of contact in spectra, against 0.20 for predicting no change, though it met the bar in devices and, over all the spectra, for a change of channel", "least_change_taken_as_resolved": "0.45 eV"}}, "failed": {"a barrier's change between two contacts, against spectra": "an error in a change of 0.23 eV, against a bar of 0.40 and 0.20 for predicting no change, though it beat that against devices"}}, "limits": "This is an ideal, clean and static contact to an undoped sheet, unlike a metal that is evaporated straight onto one. The free sheet's edges are moved rigidly, which leaves out the contact's screening of the gap and the mixing of their states. Barriers read from transistors can be far lower. Only pure Fe, Co and Ni have spin, and no charge density wave is looked for, though a contact's free top layer can relax into one. The sheet can shift one thin slab's work function by up to about 0.3 eV.", "caution": "Some of these results are doubtful; see the notes after them.", "definitions": "The electron barrier is the sheet's conduction edge less the Fermi level, and the hole barrier the Fermi level less its valence edge. The spacing is between the two facing planes of atoms. The work of separation parts the two without letting either relax.", "free_sheet": {"structure": "matlockite type", "lattice_A": [3.984, 3.984], "ionisation_energy_eV": 6.767, "electron_affinity_eV": 4.824}, "values": {"electron_barrier_eV": -0.659, "hole_barrier_eV": 2.603, "work_function_of_slab_underside_eV": 4.941, "vacuum_level_change_on_adding_sheet_eV": -0.759, "rigid_work_of_separation_J_per_m2": 0.701, "spacing_between_outer_planes_A": 2.513}, "cells": [{"contact_thickness": "5 planes", "contact_strains": [0.0282, -0.0106], "area_A2": 79.38, "weight": 0.5, "values": {"electron_barrier_eV": -0.669, "hole_barrier_eV": 2.612, "work_function_of_slab_underside_eV": 4.933, "vacuum_level_change_on_adding_sheet_eV": -0.763, "rigid_work_of_separation_J_per_m2": 0.702, "spacing_between_outer_planes_A": 2.507}, "largest_force_eV_per_A": 0.026, "structure_from_learned_potential": {"cell_A": [[3.984, 7.969, 0.0], [-7.969, 3.984, 0.0], [0.0, 0.0, 30.596]], "symbols": ["Bi", "I", "Bi", "O", "O", "I", "Bi", "I", "Bi", "O", "O", "I", "Bi", "I", "Bi", "O", "O", "I", "Bi", "I", "Bi", "O", "O", "I", "Bi", "I", "Bi", "O", "O", "I", "Ni", "Ni", "Ni", "Ni", "Ni", "Ni", "Ni", "Ni", "Ni", "Ni", "Ni", "Ni", "Ni", "Ni", "Ni", "Ni", "Ni", "Ni", "Ni", "Ni", "Ni", "Ni", "Ni", "Ni", "Ni", "Ni", "Ni", "Ni", "Ni", "Ni", "Ni", "Ni", "Ni", "Ni", "Ni", "Ni", "Ni", "Ni", "Ni", "Ni", "Ni", "Ni", "Ni", "Ni", "Ni", "Ni", "Ni", "Ni", "Ni", "Ni", "Ni", "Ni", "Ni", "Ni", "Ni", "Ni", "Ni", "Ni", "Ni", "Ni", "Ni", "Ni", "Ni", "Ni", "Ni", "Ni", "Ni", "Ni", "Ni", "Ni", "Ni", "Ni", "Ni", "Ni", "Ni"], "positions_A": [[-3.967, 4.379, 21.724], [-1.972, 6.363, 23.596], [-1.971, 6.364, 19.287], [-3.966, 6.366, 20.469], [-1.974, 4.377, 20.47], [-3.98, 4.379, 17.18], [-3.964, 8.358, 21.726], [-1.973, 10.347, 23.592], [-1.976, 10.349, 19.284], [-3.964, 10.346, 20.471], [-1.977, 8.353, 20.466], [-3.959, 8.352, 17.17], [0.02, 0.394, 21.724], [2.01, 2.378, 23.596], [2.009, 2.385, 19.292], [0.022, 2.384, 20.47], [2.014, 0.393, 20.465], [0.014, 0.415, 17.35], [0.018, 4.376, 21.726], [2.012, 6.365, 23.592], [2.015, 6.366, 19.292], [0.016, 6.362, 20.468], [2.012, 4.369, 20.471], [-0.005, 4.369, 17.194], [0.015, 8.361, 21.724], [2.011, 10.345, 23.592], [2.002, 10.35, 19.29], [0.017, 10.352, 20.472], [2.01, 8.356, 20.469], [0.043, 8.329, 17.344], [1.606, 7.133, 14.86], [1.088, 4.75, 14.879], [0.552, 2.345, 14.865], [0.015, -0.046, 14.895], [-0.254, 8.73, 14.894], [-0.794, 6.336, 14.865], [-1.313, 3.929, 14.883], [-1.84, 1.553, 14.853], [-2.11, 10.317, 14.834], [-2.633, 7.926, 14.882], [-3.159, 5.542, 14.881], [-3.699, 3.135, 14.883], [-4.511, 9.536, 14.884], [-5.048, 7.118, 14.876], [-5.565, 4.737, 14.874], [3.01, 6.906, 12.912], [-5.49, 8.5, 12.912], [-6.021, 6.11, 12.912], [-6.552, 3.719, 12.912], [1.151, 8.5, 12.912], [0.62, 6.11, 12.912], [0.088, 3.719, 12.912], [-0.443, 1.328, 12.912], [-0.708, 10.094, 12.912], [-1.24, 7.703, 12.912], [-1.771, 5.313, 12.912], [-2.302, 2.922, 12.912], [-3.099, 9.297, 12.912], [-3.63, 6.906, 12.912], [-4.162, 4.516, 12.912], [-3.542, 10.625, 10.931], [-4.073, 8.235, 10.931], [-4.604, 5.844, 10.931], [-5.136, 3.453, 10.931], [2.568, 8.235, 10.931], [2.037, 5.844, 10.931], [1.505, 3.453, 10.931], [-6.995, 5.047, 10.931], [-3.276, 1.859, 10.931], [0.177, 7.438, 10.931], [-0.354, 5.047, 10.931], [-0.885, 2.656, 10.931], [-1.682, 9.031, 10.931], [-2.214, 6.641, 10.931], [-2.745, 4.25, 10.931], [-2.125, 10.36, 8.957], [-2.656, 7.969, 8.957], [-3.188, 5.578, 8.957], [-3.719, 3.188, 8.957], [0.0, 0.0, 8.957], [-4.516, 9.563, 8.957], [-5.047, 7.172, 8.957], [-5.578, 4.781, 8.957], [-1.859, 1.594, 8.957], [1.594, 7.172, 8.957], [1.062, 4.781, 8.957], [0.531, 2.391, 8.957], [-0.266, 8.766, 8.957], [-0.797, 6.375, 8.957], [-1.328, 3.984, 8.957], [-0.708, 10.094, 7.0], [-1.24, 7.703, 7.0], [-1.771, 5.313, 7.0], [-2.302, 2.922, 7.0], [-6.552, 3.719, 7.0], [-3.099, 9.297, 7.0], [-3.63, 6.906, 7.0], [-4.162, 4.516, 7.0], [-0.443, 1.328, 7.0], [3.01, 6.906, 7.0], [-5.49, 8.5, 7.0], [-6.021, 6.11, 7.0], [1.151, 8.5, 7.0], [0.62, 6.11, 7.0], [0.088, 3.719, 7.0]]}, "structure_after_dft": {"cell_A": [[3.984, 7.969, 0.0], [-7.969, 3.984, 0.0], [0.0, 0.0, 30.596]], "symbols": ["Bi", "I", "Bi", "O", "O", "I", "Bi", "I", "Bi", "O", "O", "I", "Bi", "I", "Bi", "O", "O", "I", "Bi", "I", "Bi", "O", "O", "I", "Bi", "I", "Bi", "O", "O", "I", "Ni", "Ni", "Ni", "Ni", "Ni", "Ni", "Ni", "Ni", "Ni", "Ni", "Ni", "Ni", "Ni", "Ni", "Ni", "Ni", "Ni", "Ni", "Ni", "Ni", "Ni", "Ni", "Ni", "Ni", "Ni", "Ni", "Ni", "Ni", "Ni", "Ni", "Ni", "Ni", "Ni", "Ni", "Ni", "Ni", "Ni", "Ni", "Ni", "Ni", "Ni", "Ni", "Ni", "Ni", "Ni", "Ni", "Ni", "Ni", "Ni", "Ni", "Ni", "Ni", "Ni", "Ni", "Ni", "Ni", "Ni", "Ni", "Ni", "Ni", "Ni", "Ni", "Ni", "Ni", "Ni", "Ni", "Ni", "Ni", "Ni", "Ni", "Ni", "Ni", "Ni", "Ni", "Ni"], "positions_A": [[-3.986, 4.372, 21.781], [-1.988, 6.359, 23.624], [-1.986, 6.357, 19.342], [-3.983, 6.359, 20.534], [-1.993, 4.374, 20.542], [-3.998, 4.37, 17.328], [-3.981, 8.345, 21.784], [-1.99, 10.344, 23.614], [-1.994, 10.34, 19.346], [-3.983, 10.336, 20.544], [-1.992, 8.343, 20.539], [-3.971, 8.359, 17.333], [0.003, 0.387, 21.777], [1.991, 2.373, 23.625], [1.991, 2.38, 19.339], [0.004, 2.38, 20.532], [1.994, 0.392, 20.538], [-0.01, 0.375, 17.467], [-0.0, 4.365, 21.78], [1.994, 6.36, 23.616], [2.004, 6.352, 19.344], [-0.002, 6.353, 20.535], [1.998, 4.358, 20.542], [0.0, 4.369, 17.346], [0.003, 8.346, 21.78], [1.994, 10.343, 23.616], [1.978, 10.347, 19.344], [0.002, 10.35, 20.544], [1.991, 8.352, 20.532], [0.007, 8.359, 17.465], [1.607, 7.139, 14.854], [1.07, 4.756, 14.899], [0.553, 2.359, 14.865], [0.01, -0.025, 14.92], [-0.251, 8.73, 14.921], [-0.796, 6.344, 14.858], [-1.311, 3.945, 14.89], [-1.848, 1.567, 14.847], [-2.112, 10.328, 14.837], [-2.648, 7.937, 14.892], [-3.169, 5.548, 14.883], [-3.704, 3.159, 14.898], [-4.507, 9.531, 14.897], [-5.045, 7.136, 14.87], [-5.562, 4.753, 14.877], [3.01, 6.906, 12.91], [-5.49, 8.5, 12.91], [-6.021, 6.11, 12.91], [-6.552, 3.719, 12.91], [1.151, 8.5, 12.91], [0.62, 6.11, 12.91], [0.088, 3.719, 12.91], [-0.443, 1.328, 12.91], [-0.708, 10.094, 12.91], [-1.24, 7.703, 12.91], [-1.771, 5.313, 12.91], [-2.302, 2.922, 12.91], [-3.099, 9.297, 12.91], [-3.63, 6.906, 12.91], [-4.162, 4.516, 12.91], [-3.542, 10.625, 10.91], [-4.073, 8.235, 10.91], [-4.604, 5.844, 10.91], [-5.136, 3.453, 10.91], [2.568, 8.235, 10.91], [2.037, 5.844, 10.91], [1.505, 3.453, 10.91], [-6.995, 5.047, 10.91], [-3.276, 1.859, 10.91], [0.177, 7.438, 10.91], [-0.354, 5.047, 10.91], [-0.885, 2.656, 10.91], [-1.682, 9.031, 10.91], [-2.214, 6.641, 10.91], [-2.745, 4.25, 10.91], [-2.125, 10.36, 8.909], [-2.656, 7.969, 8.909], [-3.188, 5.578, 8.909], [-3.719, 3.188, 8.909], [0.0, 0.0, 8.909], [-4.516, 9.563, 8.909], [-5.047, 7.172, 8.909], [-5.578, 4.781, 8.909], [-1.859, 1.594, 8.909], [1.594, 7.172, 8.909], [1.062, 4.781, 8.909], [0.531, 2.391, 8.909], [-0.266, 8.766, 8.909], [-0.797, 6.375, 8.909], [-1.328, 3.984, 8.909], [-0.708, 10.094, 6.941], [-1.24, 7.703, 6.941], [-1.771, 5.313, 6.941], [-2.302, 2.922, 6.941], [-6.552, 3.719, 6.941], [-3.099, 9.297, 6.941], [-3.63, 6.906, 6.941], [-4.162, 4.516, 6.941], [-0.443, 1.328, 6.941], [3.01, 6.906, 6.941], [-5.49, 8.5, 6.941], [-6.021, 6.11, 6.941], [1.151, 8.5, 6.941], [0.62, 6.11, 6.941], [0.088, 3.719, 6.941]]}}, {"contact_thickness": "6 planes", "contact_strains": [0.0282, -0.0106], "area_A2": 79.38, "weight": 0.5, "values": {"electron_barrier_eV": -0.65, "hole_barrier_eV": 2.593, "work_function_of_slab_underside_eV": 4.949, "vacuum_level_change_on_adding_sheet_eV": -0.756, "rigid_work_of_separation_J_per_m2": 0.7, "spacing_between_outer_planes_A": 2.518}, "largest_force_eV_per_A": 0.007, "structure_from_learned_potential": {"cell_A": [[3.984, 7.969, 0.0], [-7.969, 3.984, 0.0], [0.0, 0.0, 32.573]], "symbols": ["Bi", "I", "Bi", "O", "O", "I", "Bi", "I", "Bi", "O", "O", "I", "Bi", "I", "Bi", "O", "O", "I", "Bi", "I", "Bi", "O", "O", "I", "Bi", "I", "Bi", "O", "O", "I", "Ni", "Ni", "Ni", "Ni", "Ni", "Ni", "Ni", "Ni", "Ni", "Ni", "Ni", "Ni", "Ni", "Ni", "Ni", "Ni", "Ni", "Ni", "Ni", "Ni", "Ni", "Ni", "Ni", "Ni", "Ni", "Ni", "Ni", "Ni", "Ni", "Ni", "Ni", "Ni", "Ni", "Ni", "Ni", "Ni", "Ni", "Ni", "Ni", "Ni", "Ni", "Ni", "Ni", "Ni", "Ni", "Ni", "Ni", "Ni", "Ni", "Ni", "Ni", "Ni", "Ni", "Ni", "Ni", "Ni", "Ni", "Ni", "Ni", "Ni", "Ni", "Ni", "Ni", "Ni", "Ni", "Ni", "Ni", "Ni", "Ni", "Ni", "Ni", "Ni", "Ni", "Ni", "Ni", "Ni", "Ni", "Ni", "Ni", "Ni", "Ni", "Ni", "Ni", "Ni", "Ni", "Ni", "Ni", "Ni", "Ni", "Ni"], "positions_A": [[-3.973, 4.378, 23.702], [-1.977, 6.361, 25.573], [-1.977, 6.361, 21.264], [-3.972, 6.364, 22.446], [-1.98, 4.376, 22.448], [-3.988, 4.376, 19.163], [-3.969, 8.355, 23.704], [-1.978, 10.344, 25.568], [-1.982, 10.347, 21.262], [-3.969, 10.343, 22.45], [-1.983, 8.35, 22.443], [-3.965, 8.35, 19.151], [0.015, 0.392, 23.702], [2.004, 2.375, 25.573], [2.003, 2.384, 21.27], [0.016, 2.383, 22.448], [2.009, 0.392, 22.442], [0.008, 0.411, 19.333], [0.012, 4.374, 23.704], [2.007, 6.363, 25.568], [2.01, 6.363, 21.271], [0.01, 6.359, 22.446], [2.007, 4.367, 22.45], [-0.012, 4.368, 19.176], [0.009, 8.358, 23.702], [2.006, 10.342, 25.568], [1.995, 10.348, 21.269], [0.011, 10.35, 22.451], [2.005, 8.354, 22.448], [0.037, 8.327, 19.324], [1.607, 7.133, 16.841], [1.088, 4.75, 16.862], [0.551, 2.346, 16.844], [0.015, -0.045, 16.877], [-0.254, 8.73, 16.876], [-0.794, 6.336, 16.846], [-1.314, 3.929, 16.865], [-1.841, 1.554, 16.835], [-2.11, 10.317, 16.816], [-2.633, 7.926, 16.864], [-3.16, 5.542, 16.863], [-3.699, 3.135, 16.866], [-4.511, 9.536, 16.867], [-5.048, 7.119, 16.858], [-5.565, 4.738, 16.856], [3.01, 6.906, 14.894], [-5.49, 8.5, 14.894], [-6.021, 6.11, 14.894], [-6.552, 3.719, 14.894], [1.151, 8.5, 14.894], [0.62, 6.11, 14.894], [0.088, 3.719, 14.894], [-0.443, 1.328, 14.894], [-0.708, 10.094, 14.894], [-1.24, 7.703, 14.894], [-1.771, 5.313, 14.894], [-2.302, 2.922, 14.894], [-3.099, 9.297, 14.894], [-3.63, 6.906, 14.894], [-4.162, 4.516, 14.894], [-3.542, 10.625, 12.915], [-4.073, 8.235, 12.915], [-4.604, 5.844, 12.915], [-5.136, 3.453, 12.915], [2.568, 8.235, 12.915], [2.037, 5.844, 12.915], [1.505, 3.453, 12.915], [-6.995, 5.047, 12.915], [-3.276, 1.859, 12.915], [0.177, 7.438, 12.915], [-0.354, 5.047, 12.915], [-0.885, 2.656, 12.915], [-1.682, 9.031, 12.915], [-2.214, 6.641, 12.915], [-2.745, 4.25, 12.915], [-2.125, 10.36, 10.929], [-2.656, 7.969, 10.929], [-3.188, 5.578, 10.929], [-3.719, 3.188, 10.929], [0.0, 0.0, 10.929], [-4.516, 9.563, 10.929], [-5.047, 7.172, 10.929], [-5.578, 4.781, 10.929], [-1.859, 1.594, 10.929], [1.594, 7.172, 10.929], [1.062, 4.781, 10.929], [0.531, 2.391, 10.929], [-0.266, 8.766, 10.929], [-0.797, 6.375, 10.929], [-1.328, 3.984, 10.929], [-0.708, 10.094, 8.956], [-1.24, 7.703, 8.956], [-1.771, 5.313, 8.956], [-2.302, 2.922, 8.956], [-6.552, 3.719, 8.956], [-3.099, 9.297, 8.956], [-3.63, 6.906, 8.956], [-4.162, 4.516, 8.956], [-0.443, 1.328, 8.956], [3.01, 6.906, 8.956], [-5.49, 8.5, 8.956], [-6.021, 6.11, 8.956], [1.151, 8.5, 8.956], [0.62, 6.11, 8.956], [0.088, 3.719, 8.956], [-3.276, 1.859, 7.0], [0.177, 7.438, 7.0], [-0.354, 5.047, 7.0], [-0.885, 2.656, 7.0], [-5.136, 3.453, 7.0], [-1.682, 9.031, 7.0], [-2.214, 6.641, 7.0], [-2.745, 4.25, 7.0], [-6.995, 5.047, 7.0], [-3.542, 10.625, 7.0], [-4.073, 8.235, 7.0], [-4.604, 5.844, 7.0], [2.568, 8.235, 7.0], [2.037, 5.844, 7.0], [1.505, 3.453, 7.0]]}, "structure_after_dft": {"cell_A": [[3.984, 7.969, 0.0], [-7.969, 3.984, 0.0], [0.0, 0.0, 32.573]], "symbols": ["Bi", "I", "Bi", "O", "O", "I", "Bi", "I", "Bi", "O", "O", "I", "Bi", "I", "Bi", "O", "O", "I", "Bi", "I", "Bi", "O", "O", "I", "Bi", "I", "Bi", "O", "O", "I", "Ni", "Ni", "Ni", "Ni", "Ni", "Ni", "Ni", "Ni", "Ni", "Ni", "Ni", "Ni", "Ni", "Ni", "Ni", "Ni", "Ni", "Ni", "Ni", "Ni", "Ni", "Ni", "Ni", "Ni", "Ni", "Ni", "Ni", "Ni", "Ni", "Ni", "Ni", "Ni", "Ni", "Ni", "Ni", "Ni", "Ni", "Ni", "Ni", "Ni", "Ni", "Ni", "Ni", "Ni", "Ni", "Ni", "Ni", "Ni", "Ni", "Ni", "Ni", "Ni", "Ni", "Ni", "Ni", "Ni", "Ni", "Ni", "Ni", "Ni", "Ni", "Ni", "Ni", "Ni", "Ni", "Ni", "Ni", "Ni", "Ni", "Ni", "Ni", "Ni", "Ni", "Ni", "Ni", "Ni", "Ni", "Ni", "Ni", "Ni", "Ni", "Ni", "Ni", "Ni", "Ni", "Ni", "Ni", "Ni", "Ni", "Ni"], "positions_A": [[-3.997, 4.368, 23.772], [-1.999, 6.356, 25.618], [-1.997, 6.354, 21.333], [-3.994, 6.356, 22.526], [-2.003, 4.371, 22.532], [-4.005, 4.365, 19.318], [-3.992, 8.343, 23.774], [-2.001, 10.342, 25.609], [-2.004, 10.337, 21.334], [-3.994, 10.334, 22.536], [-2.003, 8.34, 22.53], [-3.984, 8.354, 19.321], [-0.008, 0.384, 23.768], [1.981, 2.371, 25.618], [1.98, 2.376, 21.331], [-0.007, 2.376, 22.525], [1.984, 0.388, 22.53], [-0.022, 0.365, 19.461], [-0.011, 4.362, 23.771], [1.984, 6.357, 25.61], [1.993, 6.35, 21.334], [-0.013, 6.351, 22.528], [1.987, 4.355, 22.533], [-0.008, 4.362, 19.337], [-0.008, 8.344, 23.771], [1.984, 10.34, 25.61], [1.969, 10.343, 21.334], [-0.008, 10.346, 22.536], [1.981, 8.349, 22.524], [-0.007, 8.354, 19.454], [1.607, 7.141, 16.834], [1.07, 4.759, 16.878], [0.552, 2.362, 16.842], [0.01, -0.023, 16.903], [-0.252, 8.732, 16.901], [-0.796, 6.345, 16.839], [-1.315, 3.947, 16.867], [-1.85, 1.569, 16.828], [-2.113, 10.33, 16.818], [-2.647, 7.939, 16.869], [-3.169, 5.551, 16.861], [-3.705, 3.158, 16.877], [-4.509, 9.535, 16.876], [-5.047, 7.136, 16.85], [-5.567, 4.755, 16.856], [3.01, 6.906, 14.89], [-5.49, 8.5, 14.89], [-6.021, 6.11, 14.89], [-6.552, 3.719, 14.89], [1.151, 8.5, 14.89], [0.62, 6.11, 14.89], [0.088, 3.719, 14.89], [-0.443, 1.328, 14.89], [-0.708, 10.094, 14.89], [-1.24, 7.703, 14.89], [-1.771, 5.313, 14.89], [-2.302, 2.922, 14.89], [-3.099, 9.297, 14.89], [-3.63, 6.906, 14.89], [-4.162, 4.516, 14.89], [-3.542, 10.625, 12.899], [-4.073, 8.235, 12.899], [-4.604, 5.844, 12.899], [-5.136, 3.453, 12.899], [2.568, 8.235, 12.899], [2.037, 5.844, 12.899], [1.505, 3.453, 12.899], [-6.995, 5.047, 12.899], [-3.276, 1.859, 12.899], [0.177, 7.438, 12.899], [-0.354, 5.047, 12.899], [-0.885, 2.656, 12.899], [-1.682, 9.031, 12.899], [-2.214, 6.641, 12.899], [-2.745, 4.25, 12.899], [-2.125, 10.36, 10.899], [-2.656, 7.969, 10.899], [-3.188, 5.578, 10.899], [-3.719, 3.188, 10.899], [0.0, 0.0, 10.899], [-4.516, 9.563, 10.899], [-5.047, 7.172, 10.899], [-5.578, 4.781, 10.899], [-1.859, 1.594, 10.899], [1.594, 7.172, 10.899], [1.062, 4.781, 10.899], [0.531, 2.391, 10.899], [-0.266, 8.766, 10.899], [-0.797, 6.375, 10.899], [-1.328, 3.984, 10.899], [-0.708, 10.094, 8.909], [-1.24, 7.703, 8.909], [-1.771, 5.313, 8.909], [-2.302, 2.922, 8.909], [-6.552, 3.719, 8.909], [-3.099, 9.297, 8.909], [-3.63, 6.906, 8.909], [-4.162, 4.516, 8.909], [-0.443, 1.328, 8.909], [3.01, 6.906, 8.909], [-5.49, 8.5, 8.909], [-6.021, 6.11, 8.909], [1.151, 8.5, 8.909], [0.62, 6.11, 8.909], [0.088, 3.719, 8.909], [-3.276, 1.859, 6.94], [0.177, 7.438, 6.94], [-0.354, 5.047, 6.94], [-0.885, 2.656, 6.94], [-5.136, 3.453, 6.94], [-1.682, 9.031, 6.94], [-2.214, 6.641, 6.94], [-2.745, 4.25, 6.94], [-6.995, 5.047, 6.94], [-3.542, 10.625, 6.94], [-4.073, 8.235, 6.94], [-4.604, 5.844, 6.94], [2.568, 8.235, 6.94], [2.037, 5.844, 6.94], [1.505, 3.453, 6.94]]}}], "notes_on_the_results": {"notes": ["in the slab's own method the sheet's conduction edge lies at −0.50 eV from the Fermi level, so with 0.1 eV of smearing electrons enter that band and hold the Fermi level there; the electron barrier uses HSE06's edge with its spin–orbit shift, which lies at −0.16 eV from that one", "a negative electron barrier means that there is none, and its size is overstated, by up to 0.16 eV, since in the slab's own method, which has no spin–orbit coupling, that band begins to fill so much later", "some of the sheet's atoms lie about a bond's length from the contact's, so mixed states may lie in its gap"]}, "run_times": ["starting structure from the learned potential PET-MAD, 2 runs (105 to 120 atoms): 48 to 53 s each on 16 vCPUs (AMD EPYC).", "r²SCAN+rVV10 relaxation in our DFT code, 2 runs (105 to 120 atoms): 1,360 to 2,978 s each on 60 vCPUs (AMD EPYC).", "r²SCAN+rVV10 single point in our DFT code, 2 runs (105 to 120 atoms): 4,305 to 14,429 s each on 60 vCPUs (AMD EPYC).", "r²SCAN+rVV10 single points on the whole and its two parts in our DFT code, 2 runs (105 to 120 atoms): 1,232 to 1,440 s each on 60 vCPUs (AMD EPYC).", "HSE06 run on the free sheet of BiOI for its spin–orbit shifts, without the coupling, started from r²SCAN, in our DFT code (6 atoms): 30 s on 16 vCPUs (Intel Xeon).", "HSE06 run on the free sheet of BiOI for its spin–orbit shifts, with the coupling, started from r²SCAN, in our DFT code (6 atoms): 369 s on 16 vCPUs (Intel Xeon)."]}